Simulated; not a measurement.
{"formula": "CaP", "space_group": "P-6m2", "property": "Raman spectrum", "method": {"name": "harmonic modes at Γ, from force constants, Born charges and Raman tensors by perturbation theory in r²SCAN, with Placzek's formula for a powder's areas at 532 nm and 300 K, off resonance", "program": "The DFT code, with our own scripts for the modes, their symmetries and their areas", "known_error": "In our tests on 40 insulators, half of 110 measured Raman lines were met within 1.4%, and nine in ten within 7%; the line of largest area was the one that is measured strongest in 8 of 10 crystals (whose spectra we took from memory), and no efficiency was set against a measured one."}, "notes": ["Strongest means of largest area. Widths aren't calculated, and a narrow line may stand taller.", "Only a few kinds of bond are examined in naming a mode's motion, so it may also stretch others.", "Stability away from Γ wasn't calculated."], "caution": "Some of these results are doubtful; see the notes after them.", "values": {"lines_allowed_by_symmetry": 4, "strongest_line_cm-1": 332, "strongest_line_percent_of_area": 97, "strongest_line_efficiency_1e-9_per_cm_per_sr": 33000, "total_efficiency_1e-9_per_cm_per_sr": 34000, "lines": [{"frequency_cm-1": 176, "symmetry": "E′", "area_percent_of_strongest": "<1", "kinetic_energy_and_motion": "Ca 89%"}, {"frequency_cm-1": 211, "symmetry": "E″", "area_percent_of_strongest": 3, "kinetic_energy_and_motion": "P 100%; turns P₂ groups"}, {"frequency_cm-1": 291, "symmetry": "E′", "area_percent_of_strongest": "<1", "kinetic_energy_and_motion": "Ca 55%, P 45%"}, {"frequency_cm-1": 332, "symmetry": "A1′", "area_percent_of_strongest": 100, "kinetic_energy_and_motion": "P 100%; stretches P–P"}], "optical_modes_by_where_symmetry_allows_them": {"Raman": "A1′ + E″", "infrared": "2A2″", "Raman and infrared": "2E′"}, "mean_electronic_permittivity": 7.53}, "structure": {"cell": {"a": 4.469, "c": 5.609}, "sites": [["Ca", "1a", 0, 0, 0], ["Ca", "1d", "1/3", "2/3", 0.5], ["P", "2i", "2/3", "1/3", 0.2093]], "relaxed_in": "r²SCAN", "starting_structure": "a calculated one from the Alexandria database"}, "ground_state": {"method": "r²SCAN", "program": "dft", "energy_above_hull_meV_per_atom": 42, "magnetic_order": "none"}, "notes_on_the_results": {"notes": ["In the vibration at 332 cm⁻¹, with the largest move of an atom taken as 0.1 Å, the first-order changes of length include +0.20 Å for P–P (2.35 Å long) and −0.05 to +0.04 Å for Ca–P (2.83 to 3.05 Å long, and changing most at 3.05).", "For the three strongest lines, the sites with at least 15% of the kinetic energy are: P (100%) in the A1′ line at 332 cm⁻¹; P (100%) in the E″ line at 211 cm⁻¹; Ca1 (54%) and P (45%) in the E′ line at 291 cm⁻¹. An element's sites are numbered in the structure's order.", "With a least direct gap of only 1.51 eV in r²SCAN, the Raman strengths are rough, and in our test a gap of 1.2 eV gave ZnO the wrong strongest line. They grow fast as a gap narrows, so any error in the gap shows in them, and a laser of 2.33 eV that is near the real gap, or above it, gives other strengths, by resonance.", "Polar modes are given at their transverse frequencies, with only the Raman area that is scattered within about 15 cm⁻¹ of those. Their longitudinal and oblique waves scatter at other frequencies, up to 349 cm⁻¹, and are left out of the lines, the total and the shares.", "The remaining notes are on the crystal's structure and ground state.", "The crystal lies 42 meV per atom above another structure of this formula, one from the Materials Project in space group P-62m.", "At its size, the gap in r²SCAN is typically 20 to 40% too narrow, by our tests, and can be under half the real one."]}, "run_times": {"this_property": ["r²SCAN DFPT Γ-point phonons, permittivity and Born charges with their ground state (4 atoms, 180 k-points, 800-point k-mesh for the density and further k-points of its own for the field's response): 69 s on 4 vCPUs (Intel Xeon).", "r²SCAN DFPT Raman tensors and χ⁽²⁾ with their ground state (4 atoms, 100 k-points, 1,440-point k-mesh for the density and further k-points of its own for the field's response): 2.4 min on 16 vCPUs (Intel Xeon).", "Together these used 43 vCPU-minutes."]}}